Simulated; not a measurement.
{"formula": "Li2BaAl2Ge2", "space_group": "R-3m", "property": "orbital make-up of the electronic states", "method": {"name": "r²SCAN, with Löwdin's projections of the states", "program": "our DFT code", "known_error": "In our tests on 61 crystals, our DFT code and VASP agreed within 0.05 eV on a centre and 1 point on a share nine times in ten, but another choice of orbitals often changes a share by 10 to 60% of itself, and typically moves a centre by 0.1 eV, or by 0.3 for an early metal's d and 0.7 for a metal's p."}, "notes": ["Our DFT code projects the states on free atoms' orbitals, made orthogonal by Löwdin's method, and our own script averages over energy, so counts and shares are approximate.", "A shell's centre is the mean energy of the middle 80% of its filled states, over all its element's atoms, and its marks are the means around their 10% and 90% points. Its count includes its share of the bonds, so a formally empty shell has one too.", "Energies are from the Fermi level, and states are counted down to −17 eV. A shell may have gaps between its marks, so its centre is a mean and needn't be a level. Weight in a distant band can pull a mark far out, and the centre too.", "Densities of states are of both spins, and are converged to about 5%, except beside narrow peaks and in dips. Those at the Fermi level are averaged over about 0.1 eV, so beside a steep edge they take in its tail.", "The rest of the states lies in shells that aren't named, such as most elements' outer s, or in no orbital, as between the atoms. Most metals' empty p shells aren't projected on, so their neighbours' counts and shares take in part of that weight.", "The empty d shell of Ba is projected on for the shares, and not for the counts.", "The d shell of Ba is wide enough to take in part of the neighbours' states, so its weight at the Fermi level can be too high.", "These states are calculated without spin–orbit coupling, which would split Ba 5p."], "values": {"filled_shells": {"Ba 5p": {"electrons_per_atom": 5.9, "centre_eV": -14.13, "lower_mark_eV": -14.4, "upper_mark_eV": -13.4}, "Al 3p": {"electrons_per_atom": 2.4, "centre_eV": -3.86, "lower_mark_eV": -9.3, "upper_mark_eV": -1.4}, "Ge 4s": {"electrons_per_atom": 1.4, "centre_eV": -8.82, "lower_mark_eV": -10.1, "upper_mark_eV": -4.1}, "Ge 4p": {"electrons_per_atom": 3.5, "centre_eV": -2.9, "lower_mark_eV": -6.0, "upper_mark_eV": -1.2}}, "states_at_the_fermi_level_per_eV_per_atom": 0.14, "mean_states_per_eV_per_atom_in_ranges_from_the_fermi_level": {"−1.5 to 0 eV": 0.18, "−0.3 to 0 eV": 0.092, "0 to 0.3 eV": 0.14, "0 to 1.5 eV": 0.35}, "shares_at_the_fermi_level_percent": {"Ba 5d": 36, "Ge 4p": 24, "Al 3p": 13, "Ge 4s": 5, "the rest": 21}, "states_at_the_fermi_level_per_eV_per_atom_of_its_element": {"Ba 5d": 0.35, "Al 3p": 0.065, "Ge 4s": 0.023, "Ge 4p": 0.12}}, "structure": {"cell": {"a": 4.352, "c": 26.627}, "sites": [["Li", "6c", 0, 0, 0.1489], ["Ba", "3a", 0, 0, 0], ["Al", "6c", 0, 0, 0.4474], ["Ge", "6c", 0, 0, 0.2491]], "relaxed_in": "r²SCAN", "starting_structure": "a calculated one from the Alexandria database"}, "ground_state": {"method": "r²SCAN", "program": "our DFT code", "energy_above_hull_meV_per_atom": 0, "magnetic_order": "none"}, "notes_on_the_results": {"notes": ["Within 1.5 eV of the Fermi level the density of states, per eV and atom and averaged over about 0.1 eV, is highest (0.65) at +1.30 eV. Within 1.5 eV of the Fermi level it is lowest (0.079) at −0.20 eV."]}, "run_times": {"this_property": ["Our DFT code, r²SCAN single point with density of states, 2 runs (7 atoms, 10×10×10 k-mesh, 18×18×18 k-mesh for the density of states): 11 to 22 s each on 16 vCPUs.", "Of these, the runs added for the analysis of the shells (methods run: r²SCAN) used 2.9 vCPU-minutes.", "Of these, the runs added for the analysis of the Fermi level (methods run: r²SCAN) used 5.9 vCPU-minutes.", "A calculation may also rest on runs that weren't added for it."]}}